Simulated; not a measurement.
{"formula": "Na2PbF6", "space_group": "P-31m", "property": "orbital make-up of the electronic states", "method": {"name": "r²SCAN, with Löwdin's projections of the states", "program": "our DFT code", "known_error": "In our tests on 61 crystals, our DFT code and VASP agreed within 0.05 eV on a centre and 1 point on a share nine times in ten, but another choice of orbitals often changes a share by 10 to 60% of itself, and typically moves a centre by 0.1 eV, or by 0.3 for an early metal's d and 0.7 for a metal's p."}, "notes": ["Our DFT code projects the states on free atoms' orbitals, made orthogonal by Löwdin's method, and our own script averages over energy, so counts and shares are approximate.", "A shell's centre is the mean energy of the middle 80% of its filled states, over all its element's atoms, and its marks are the means around their 10% and 90% points. Its count includes its share of the bonds, so a formally empty shell has one too.", "What a shell has below the lowest energy that is counted, as in the 2s bands of N, O and F, is left out, so its count can be short.", "Energies are from the valence-band top, and states are counted down to −12 eV, or −17 for Pb 6s. A shell may have gaps between its marks, so its centre is a mean and needn't be a level. Weight in a distant band can pull a mark far out, and the centre too.", "The shares of the highest filled and the lowest empty state are means over any states that are degenerate with them. Those within 0.3 eV can differ, since a flatter band nearby can outweigh that state.", "The rest of the states lies in shells that aren't named, such as most elements' outer s, or in no orbital, as between the atoms. Most metals' empty p shells aren't projected on, so their neighbours' counts and shares take in part of that weight.", "These states are calculated without spin–orbit coupling, which would split Pb 6p.", "The remaining notes are on the crystal's structure and ground state.", "The gap of a halide in r²SCAN is typically 25 to 35% too narrow, by our tests."], "values": {"filled_shells": {"Pb 6s": {"electrons_per_atom": 0.8, "centre_eV": -5.46, "lower_mark_eV": -5.5, "upper_mark_eV": -5.4}, "Pb 6p": {"electrons_per_atom": 0.7, "centre_eV": -2.29, "lower_mark_eV": -2.5, "upper_mark_eV": -1.4}, "F 2p": {"electrons_per_atom": 5.6, "centre_eV": -0.83, "lower_mark_eV": -2.5, "upper_mark_eV": -0.1}}, "shares_within_0.3_eV_of_the_valence_band_top_percent": {"F 2p": 99, "the rest": 1}, "shares_within_0.3_eV_of_the_conduction_band_bottom_percent": {"Pb 6s": 38, "F 2p": 35, "the rest": 26}, "shares_of_the_highest_filled_state_percent": {"F 2p": 100}, "shares_of_the_lowest_empty_state_percent": {"Pb 6s": 36, "F 2p": 32, "the rest": 32}}, "structure": {"cell": {"a": 5.526, "c": 4.836}, "sites": [["Na", "2c", "1/3", "2/3", 0], ["Pb", "1b", 0, 0, 0.5], ["F", "6k", 0.3089, 0, 0.2543]], "relaxed_in": "r²SCAN", "starting_structure": "a calculated one, made by putting other elements into a structure from the Materials Project or the Crystallography Open Database and relaxing it with the learned potential PET-OMat"}, "ground_state": {"method": "r²SCAN", "program": "our DFT code", "energy_above_hull_meV_per_atom": 0, "magnetic_order": "none"}, "run_times": {"this_property": ["Our DFT code, r²SCAN single point with density of states (9 atoms, 180 k-points, 12×12×12 k-mesh for the density of states): 11 s on 16 vCPUs (Intel Xeon)."]}}